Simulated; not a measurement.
{"formula": "Nb4Ni4Si7", "space_group": "I4/mmm", "property": "electric field gradients and quadrupole couplings", "method": {"name": "r²SCAN", "program": "our DFT code", "known_error": "In our tests on 74 crystals, 83 quadrupole couplings of various elements lay typically 10% from the measured ones, and within 25% four times in five, though small ones can be far off."}, "notes": ["The gradients are for atoms at rest. Vzz is the tensor's principal value of largest size. A coupling is the size of eQVzz/h, for the isotope's tabulated quadrupole moment Q (Stone, IAEA, INDC(NDS)-0833, 2021). A site's number counts its element's sites in the structure's order.", "The gradient at Ni is less sure than the known error says. In our repeats of gradients over 0.3 × 10²¹ V/m² that passed our other checks, our DFT code's and VASP's sizes differed by over a quarter at 17 of 48 sites of Ni and 12 of 44 of Ir, against 4% of all others."], "caution": "Some of these results are doubtful; see the notes after them.", "structure": {"cell": {"a": 12.552, "c": 4.98}, "sites": [["Nb", "8h", 0.3649, 0.3649, 0], ["Nb", "8i", 0.1918, 0, 0], ["Ni", "16k", 0.148, 0.648, 0.25], ["Si", "4e", 0, 0, 0.2505], ["Si", "8h", 0.2084, 0.2084, 0], ["Si", "8i", 0.4068, 0, 0], ["Si", "8j", 0.2075, 0.5, 0]], "relaxed_in": "r²SCAN", "starting_structure": "a calculated one from the Materials Project"}, "values": {"sites": {"Nb1": {"Vzz_1e21_V_per_m2": 3.11, "asymmetry": 0.03, "Vzz_axis": "at right angles to c (towards a neighbouring Si)", "isotope": "93Nb", "quadrupole_coupling_size_MHz": 24.1, "highest_NQR_line_MHz": 4.01}, "Nb2": {"Vzz_1e21_V_per_m2": 5.38, "asymmetry": 0.29, "Vzz_axis": "at right angles to c (towards a neighbouring Si)", "isotope": "93Nb", "quadrupole_coupling_size_MHz": 41.7, "highest_NQR_line_MHz": 6.9}, "Ni": {"Vzz_1e21_V_per_m2": -2.23, "asymmetry": 0.27, "isotope": "61Ni", "quadrupole_coupling_size_MHz": 8.72, "highest_NQR_line_MHz": 4.41}, "Si1": {"Vzz_1e21_V_per_m2": 3.37, "asymmetry": 0.0}, "Si2": {"Vzz_1e21_V_per_m2": 2.71, "asymmetry": 0.89}, "Si3": {"Vzz_1e21_V_per_m2": 4.42, "asymmetry": 0.3}, "Si4": {"Vzz_1e21_V_per_m2": -3.22, "asymmetry": 0.34}}}, "ground_state": {"method": "r²SCAN", "program": "our DFT code", "energy_above_hull_meV_per_atom": 0, "magnetic_order": "none"}, "notes_on_the_results": {"notes": ["By Löwdin's projections, Nb1's d orbitals hold 4.52 electrons, and dxy + dx²−y² − (dxz + dyz)/2 − dz² is +0.01, with z along the axis of Vzz; Nb2's d orbitals hold 4.52 electrons, and dxy + dx²−y² − (dxz + dyz)/2 − dz² is +0.06, with z along the axis of Vzz. These counts move charge from anions to cations, so they compare only between sites with like neighbours, and to about 0.03 electron. A positive imbalance makes Vzz more positive, but uneven p orbitals, which aren't counted, often outweigh it.", "At Ni, Si1, Si2, Si3 and Si4, a coarser mesh of k-points may change the gradient by up to a quarter, or by 0.04 × 10²¹ V/m² where it is small.", "Where the asymmetry is near 1, Vzz's sign and axis say little."]}, "run_times": {"this_property": ["Our DFT code, r²SCAN single point with electric field gradients, 2 runs (30 atoms): 13 s (160 k-points) and 20 s (375 k-points) on 16 vCPUs (AMD EPYC).", "Our DFT code, r²SCAN single point (30 atoms, 320 k-points): 29 s on 16 vCPUs (AMD EPYC).", "Together these used 17 vCPU-minutes."]}}